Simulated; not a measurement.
{"formula": "MgMnBr6", "space_group": "P-31m", "property": "magnetocrystalline anisotropy and orbital moments", "method": {"name": "r²SCAN with spin–orbit coupling, in the projected form, by second variation", "program": "dft", "known_error": "On insulators with first-row d³ or high-spin d⁵ ions in our tests, it missed the measured anisotropy by up to 0.35 meV per magnetic atom. On eight of those in the DFT code, second variation missed by up to 0.13 meV, which was half of that crystal's measured value, and gave the wrong sign for one with a tiny anisotropy. r²SCAN has no unique form for spins that can tilt. On 60 random magnets with small cells, in the DFT code but with older PAW data and coarser k-meshes, the spin–orbit part in its multicollinear form, which we trust less, differed from the projected form's by a median of 21%, and had the other sign for 6. In the projected form, second variation came within 10% of self-consistent runs for 56 of the 58 of those that had both."}, "notes": ["The anisotropy is for 0 K, and includes the dipolar energy. We haven't tested the orbital moments against measurements.", "The remaining notes are on the crystal's structure and ground state.", "In our tests on five chlorides and bromides, the gap in r²SCAN with a U was up to 1.5 eV too narrow.", "r²SCAN+U+rVV10 can choose the wrong magnetic order, or give one to a crystal that really has none."], "structure": {"cell": {"a": 6.443, "c": 6.381}, "sites": [["Mg", "1a", 0, 0, 0], ["Mn", "1b", 0, 0, 0.5], ["Br", "6k", 0.3108, 0, 0.2697]], "relaxed_in": "r²SCAN+U+rVV10 (U = 1.7 eV on Mn)", "starting_structure": "a calculated one from the Alexandria database"}, "values": {"anisotropy_constant_MJ_per_m3": 0.13, "anisotropy_energy_meV_per_magnetic_atom": 0.19, "easy_axis": "c", "direction_is_clear_of_the_known_error": false, "spin_magnetisation_T": 0.15, "orbital_moments_μB": {"spins along c": {"Mn": 0.053, "Br": 0.013}, "spins along [210]": {"Mn": 0.04, "Br": 0.011}}}, "ground_state": {"method": "r²SCAN+U+rVV10", "program": "dft", "energy_above_hull_meV_per_atom": 131, "magnetic_order": "ferromagnetic"}, "notes_on_the_results": {"notes": ["Spin–orbit coupling is added to the collinear state by second variation. In r²SCAN the spin moments within atomic spheres are Mn 3.23, Br −0.05 μB. This calculation leaves out the U, so its moments and gap differ from the ground state's. Without spin–orbit coupling, and on a rough k-mesh, the gap is about 0.7 eV.", "The easiest direction comes out as c. Spins along [210] cost 0.193 meV per magnetic atom more, and along b, the hardest, 0.193. The barrier between the first two is K = 0.135 MJ/m³, to within about 0.004 from the k-points and their smearing. In our tests on insulators semilocal functionals have missed by as much as this K, so which direction is easiest is in some doubt.", "In meV per magnetic atom, the energy along [210] less that along c is made of +0.194 from spin–orbit coupling in second variation and −0.002 from the dipolar fields between the atoms (without a sample's shape). Half the change in each element's spin–orbit energy is Mg +0.000, Mn −0.192, Br +0.374. That splits what two elements cause together equally between them, and would add up to the first part if second order were exact.", "Orbital moments are means over a site's atoms, projected on orthogonalised (Löwdin) atomic orbitals, in second variation, and positive where parallel to the atom's spin.", "The anisotropy field 2|K|/M would be 2.22 T and the hardness 2.70, but no field, magnetic hardness or energy product is given as a value where μ₀M is under 0.2 T.", "The dipolar part is summed over the spin density of the run without spin–orbit coupling. It leaves out each atom's field on itself, taking an atom to be all the points that lie nearest to it.", "In its projected form, r²SCAN sees the spin density only along the direction that is being tested, so a tilt of the spins away from that direction has no exchange field.", "The finest k-mesh has 640 points, with a smearing of 0.05 eV. The directions are compared by their free energies at that smearing. The PAW data and the cutoff, of 528 eV, are the defaults of the DFT code.", "The remaining notes are on the crystal's structure and ground state.", "The crystal's relaxation began in space group C2/m with 8 atoms in the primitive cell, and ended within 0.03 Å of the higher symmetry of space group P-31m."]}, "run_times": {"this_property": ["r²SCAN single point (8 atoms, 80 k-points, spin-polarised): 13 s on 4 vCPUs (Intel Xeon).", "NumPy and SciPy, dipolar sum over the spin density: 5 s on 4 vCPUs (Intel Xeon).", "r²SCAN single point with force-theorem magnetic anisotropy, continued from the converged state (8 atoms, 80 k-points, 640-point k-mesh for the non-self-consistent bands, spin-polarised): 86 s on 4 vCPUs (Intel Xeon).", "Together these used 6.9 vCPU-minutes."]}}